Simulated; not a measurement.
{"formula": "RbMnAs", "space_group": "P4/nmm", "property": "lattice thermal conductivity", "of": {"temperature_K": 600}, "method": {"name": "the phonons' Boltzmann equation with three-phonon, four-phonon and isotope scattering but none by spins, and wave-like tunnelling between branches, on forces from r²SCAN+rVV10", "program": "The DFT code, phono3py 4.13 and FourPhonon 1.3, with our own scripts for the force constants", "known_error": "In our tests near 300 K, some in PBEsol, crystals that were too anharmonic for this method or had imaginary modes came out at 0.3 to 4 times the measured value."}, "notes": ["The forces are those of the antiferromagnetic state that was calculated, at 0 K. Heat that the spins carry is left out, and so is their scattering of phonons. That scattering would lower the lattice's part, above all where the spins are disordered. In our test at 300 K, MnF₂, MnO and MnTe, and NiO and Fe₂O₃ with a U, came out at 0.7 to 1.4 times their measured conductivities, but Cr₂O₃ at 3.4 times.", "Wavevectors q are in the reciprocal axes of the conventional cell.", "The remaining notes are on the crystal's structure and ground state.", "Without a U, the gap in r²SCAN+rVV10 of a compound with moments on an open d shell can be several times too narrow.", "r²SCAN+rVV10 can choose the wrong magnetic order, or give one to a crystal that really has none."], "caution": "Some of these results are doubtful; see the notes after them.", "structure": {"origin_choice": 2, "cell": {"a": 4.381, "c": 8.14}, "sites": [["Rb", "2c", 0.25, 0.25, 0.3555], ["Mn", "2a", 0.75, 0.25, 0], ["As", "2c", 0.25, 0.25, 0.8271]], "relaxed_in": "r²SCAN+rVV10", "starting_structure": "a measured one from the Crystallography Open Database"}, "values": {"conductivity_W_per_m_K": null}, "ground_state": {"method": "r²SCAN+rVV10", "program": "dft", "energy_above_hull_meV_per_atom": 0, "magnetic_order": "antiferromagnetic"}, "notes_on_the_results": {"notes": ["The conductivity isn't settled, since in displacements as large as thermal motion's at 600 K the cubic forces are 31.4% of the harmonic ones, and we trust force constants of the lattice at rest only up to 30%. Its phonons' widths are on average 2.9% of their frequencies. The fitted force constants give no imaginary phonon.", "The solution itself came to 1.99 W/(m K), as a mean over directions. That and the figures below may be far off, and count as no values. In our tests, crystals that were too anharmonic mostly came out at 0.4 to 0.9 times their measured conductivities, but CuI at 4 times. The force constants were fitted to the forces in 54 randomly displaced supercells, with Born charges found by perturbation theory with PBEsol+U, on the crystal as relaxed in that, with a U of 3.9 eV on Mn.", "By direction, the solution came to 2.61 W/(m K) in the plane of a and b, and 0.76 along c.", "The heat capacity is 1.58 MJ/(m³ K). In displacements as large as classical thermal motion's, the cubic forces are 31% of the harmonic ones. The strongest bonds set that figure, which says little of a loosely held atom. Over all the modes, most of which carry little heat, the phonons' widths are on average 2.9% of their frequencies. Four-phonon collisions make 14% of the scattering of those that carry the heat.", "Half of the heat is carried by phonons below 47 cm⁻¹, and nine tenths below 102, in a spectrum that reaches 231. Half is carried by free paths of over 15 nm, in modes that hold 2.4% of the heat capacity. Half is carried by phonons that are faster than 1.9 km/s, and half by those that live longer than 6.8 ps. These medians follow whichever modes still carry the heat, so more scattering can raise them. Those figures are of the mean over directions. In the worst one, half of the heat is carried by modes that hold 0.69% of the heat capacity, and the carriers' velocities have a median component that way of 0.95 km/s, and their lifetimes a median of 8.7 ps. In the best, those are 1.6%, 1.6 km/s and 6.6 ps.", "By frequency, in steps of 20 cm⁻¹ from zero, the shares of the heat are 11, 27, 29, 15, 8, 4 and 2%, with 4% above 140. By branch, counted from the lowest at each wavevector, the first 6 carry 28, 25, 25, 2, 4 and 5%, and the other 12 together 11%.", "These are the 8 modes with the largest shares of the heat on this mesh of 2,025 wavevectors, each with its number of equivalent wavevectors, its frequency, speed and lifetime, and their joint share: branch 3 at q = (1/15, 0, 0), ×4, 20 cm⁻¹, 3.9 km/s, 35 ps, 2.8%; branch 3 at q = (1/15, 0, 1/9), ×8, 23 cm⁻¹, 3.6 km/s, 24 ps, 2.6%; branch 2 at q = (1/15, 0, 0), ×4, 13 cm⁻¹, 2.6 km/s, 40 ps, 1.4%; branch 2 at q = (1/15, 0, 1/9), ×8, 15 cm⁻¹, 2.4 km/s, 28 ps, 1.4%; branch 1 at q = (1/15, 0, 1/9), ×8, 13 cm⁻¹, 1.8 km/s, 44 ps, 1.3%; branch 3 at q = (1/15, 1/15, 1/9), ×8, 29 cm⁻¹, 3.5 km/s, 13 ps, 1.3%; branch 3 at q = (2/15, 1/15, 1/9), ×16, 44 cm⁻¹, 3.4 km/s, 7.1 ps, 1.1%; branch 1 at q = (1/15, 0, 0), ×4, 8 cm⁻¹, 1.8 km/s, 67 ps, 1.1%. The modes nearest Γ also stand for the longer waves that the mesh misses, so their shares, and those of the lowest frequencies, depend on the mesh.", "It would be 18% higher without four-phonon scattering, the same with one isotope of each element, and 4% lower by relaxation times, which treat every collision as resisting the flow. Tunnelling between modes gives 4% of it, or 0.08 W/(m K), which is left out of the shares of the heat above. Our own correction for the longest sound waves, which phono3py's mesh samples poorly, gives 7% of the conductivity. In grains of 100 nm, whose walls scatter every phonon, it is 1.62 W/(m K), or 81% as much. That includes 0.08 W/(m K) of tunnelling, which was calculated again with the walls' scattering added to the modes' widths. Of the heat in those grains, tunnelling aside, half is carried below 53 cm⁻¹ and nine tenths below 109, and the lowest three branches carry 73%. With tunnelling, the conductivity within such a grain is 2.14 W/(m K) along a, 2.14 along b and 0.59 along c. Tunnelling isn't calculated again for the mean values without four-phonon scattering and with one isotope of each element, but is held at 0.08 W/(m K).", "By the fitted force constants, the lowest optical mode at Γ is 75 cm⁻¹, moving the atoms mostly perpendicular to c, with 89% of its kinetic energy on Rb; and the lowest mode of the waves that double the cell, at Z, is 23 cm⁻¹, moving the atoms mostly perpendicular to c, with 39% of its kinetic energy on As, 32% on Rb and 29% on Mn. Under 40 cm⁻¹ the fit can be off by tens of cm⁻¹, and can hide a weak instability. A mode can be low because its atoms are heavy, so these shares needn't show which atom is held most loosely.", "A separate calculation of its harmonic spectrum, by frozen waves, found no imaginary mode at its own wavevectors."]}, "run_times": {"this_property": ["Drawing of randomly displaced supercells: 1 s on 4 vCPUs (AMD EPYC).", "r²SCAN+rVV10 single point, 58 runs (spin-polarised): from 13 s (36 atoms, 6 k-points) to 95 s (60 atoms, 18 k-points) on 16 vCPUs, summing to 25 min.", "PBEsol+U single point, 2 runs (12 atoms, spin-polarised): 11 s (32 k-points) and 22 s (144 k-points) on 4 vCPUs (Intel Xeon).", "PBEsol+U relaxation (12 atoms, 64 k-points, spin-polarised, 5 steps): 29 s on 4 vCPUs (Intel Xeon).", "PBEsol+U single point with band energies (12 atoms, 144 k-points, bands at 62 k-points, spin-polarised): 12 s on 16 vCPUs (AMD EPYC).", "PBEsol+U single point with band energies, 3 runs (12 atoms, 144 k-points, spin-polarised): from 23 s (bands at 4 k-points) to 28 s (bands at 3 k-points) on 4 vCPUs, summing to 77 s.", "PBEsol+U DFPT permittivity and Born charges with their ground state (12 atoms, 64 k-points, 300-point k-mesh for the density and further k-points of its own for the field's response, spin-polarised): 62 s on 32 vCPUs (AMD EPYC).", "phono3py and FourPhonon, phonon Boltzmann transport with three-phonon scattering and randomly sampled four-phonon processes, after a fit of force constants to given forces (6 atoms, 2,025 three-phonon q-points): 2.3 min on 16 vCPUs (AMD EPYC).", "Together these used 7.9 vCPU-hours."]}}